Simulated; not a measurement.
{"formula": "LaRu2Al2B", "space_group": "P4/mmm", "property": "surface energy and work function", "of": {"face": "(1 0 1)", "terminations": ["RuB, with Al at 0.84 Å beneath it as cut", "Al, with LaRu at 0.85 Å beneath it as cut"]}, "method": {"name": "r²SCAN on a slab", "program": "dft", "known_error": "In our r²SCAN tests, work functions were 0.2 eV too low on average and up to 0.7 (37 faces of 16 crystals), and five elements' mean surface energies within 21% of measurement; compounds' are untested."}, "notes": ["The surface stress is rough: in our test on one face of a metal, it went from 0.8 to 1.9 N/m with the mesh and the thickness.", "The slab's two sides differ, so its energy and stress are their means, and any pair of numbers is in the order of the terminations.", "The slab is bare and stoichiometric. A learned potential (PET-OMat) chose its cut and starting positions, from which r²SCAN relaxed it, with its middle held. A reconstruction may have been missed, and no other thickness was tried."], "structure": {"cell": {"a": 4.213, "c": 5.68}, "sites": [["La", "1a", 0, 0, 0], ["Ru", "2e", 0, 0.5, 0.5], ["Al", "2h", 0.5, 0.5, 0.2498], ["B", "1b", 0, 0, 0.5]], "relaxed_in": "r²SCAN", "starting_structure": "a measured one from the Crystallography Open Database", "slab": {"atoms": 30, "thickness_A": 16.9, "surface_cell": {"a": 4.21, "b": 7.07, "gamma": 90.0}}}, "values": {"mean_surface_energy_J_per_m2": 2.06, "work_function_eV": [4.55, 3.67], "mean_tensile_surface_stress_averaged_over_directions_N_per_m": 0.6, "outer_atoms_move_out_from_slab_middle_A": [{"Ru": -0.19, "B": -0.04}, {"Al": -0.01}]}, "ground_state": {"method": "r²SCAN", "program": "dft", "energy_above_hull_meV_per_atom": 0, "magnetic_order": "none"}, "notes_on_the_results": {"notes": ["The cut breaks 13.4 La–Al (3.30 Å), 13.4 La–Ru (3.54 Å), 6.7 Ru–Al (2.54 Å), 6.7 Ru–Ru (2.98 Å), 3.4 Al–Al (2.84 Å), 3.4 La–B (2.84 Å) and 3.4 Ru–B (2.11 Å) bonds per nm², besides 13.4 Al–B (3.30 Å) contacts, for the two new faces together.", "Another cut of this face gives 2.04 J/m²."]}, "run_times": {"this_property": ["The learned potential PET-OMat, first guess at the structure, which DFT may not use (6 atoms): 9 s on 4 vCPUs (AMD EPYC).", "The learned potential PET-OMat, screening and relaxations of candidate slabs, 3 runs (at most 112 atoms): from 39 s (1 face) to 2.8 min (12 faces) on 16 vCPUs (AMD EPYC), summing to 4.2 min.", "r²SCAN relaxation in a fixed cell, 5 runs (cell with vacuum): from 15 s (18 atoms, 81 k-points, 4 steps) to 1.7 min (60 atoms, 27 k-points, 6 steps) on 16 vCPUs (AMD EPYC), summing to 4.4 min.", "r²SCAN single point, 7 runs: from 14 s (18 atoms, 169 k-points, cell with vacuum) to 78 s (60 atoms, 52 k-points, cell with vacuum) on 16 vCPUs (AMD EPYC), summing to 4.5 min.", "r²SCAN single point, 3 runs (6 atoms): from 18 s (2,028 k-points) to 40 s (2,080 k-points) on 4 vCPUs (AMD EPYC), summing to 85 s.", "Together these used 3.6 vCPU-hours.", "These runs were for 5 cuts of its faces together."]}}